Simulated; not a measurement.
{"formula": "CuBO2", "space_group": "I-42d", "property": "point defect", "of": {"defect": "interstitial O"}, "method": {"name": "r²SCAN supercell at one k-point, searched from several starting structures in PBEsol, corrected for its size, and set against HSE06's band edges", "program": "VASP 6.6.1, with our DFT code for the band edges and the permittivity, and pydefect 0.10.1 for the correction"}, "notes": ["Charges from 0 to −2 were calculated, in a supercell of 104 atoms whose images lie 9.7 Å apart. There, at one mean-value k-point, away from Γ, VASP relaxed nine defect structures with PBEsol, and then, with r²SCAN, the best at each charge that the defect held. A relaxation stops, often at its first step in the second functional, once it is predicted to gain under 4 meV more in the first or 8 meV in the second, and that gain is counted. One that runs out of steps may have up to 50 meV left. The size correction (after Kumagai and Oba) uses a static permittivity of 9.9 to 11.2 by axis.", "Only its likeliest places were calculated, so a lower one may have been missed. Only the nearest neighbours are listed, so longer bonds may be left out.", "The remaining notes are on the crystal's structure and ground state.", "r²SCAN binds monovalent Cu in oxides too weakly against divalent Cu and the metal, by about 0.1 eV for each Cu atom in our test against measurement. So it makes Cu₂O unstable against CuO and Cu, though the real one is stable.", "r²SCAN puts Cu's and Ag's filled d levels too high, so such a compound's gap is typically 0.8 to 1.5 eV too narrow, and can close."], "caution": "Some of these results are doubtful; see the notes after them.", "values": {"stable_charges": null, "transition_levels": null, "formation_energy_with_fermi_level_at_valence_band_top_eV": null, "formation_energy_with_fermi_level_in_mid_gap_eV": null}, "structure": {"cell": {"a": 4.326, "c": 6.856}, "sites": [["Cu", "4a", 0, 0, 0], ["B", "4b", 0, 0, 0.5], ["O", "8d", 0.3694, 0.25, 0.125]], "relaxed_in": "r²SCAN", "starting_structure": "a guess, made by putting other elements into a known structure and scaling its cell"}, "ground_state": {"method": "r²SCAN", "program": "our DFT code", "energy_above_hull_meV_per_atom": 232, "magnetic_order": "none"}, "notes_on_the_results": {"notes": ["The band edges are HSE06's, by our DFT code, 2.9 eV apart. Aligned by the mean electrostatic potential, HSE06's valence-band top lies 1.43 eV below r²SCAN's, and its conduction-band bottom 0.35 eV above r²SCAN's, whose gap is 1.12 eV with the supercell's settings. Unless it is said below, a deep level stays put while those edges move, so its depth changes by that edge's shift.", "The defect's levels aren't settled, since at a charge of 0 a run didn't finish or didn't settle.", "The study goes on without counting those runs of the defect, so none of the numbers below is settled. As the Fermi level rises through the gap, the defect's charge goes from 0 to −1, then −2. (0/−1) isn't settled: at a charge of 0, a state that holds its hole may be missing. (−1/−2) lies 1.52 eV above the valence-band top and 1.39 eV below the conduction-band bottom: its hole traps itself on a single Cu (one with 4 O neighbours). That comes from the closed shell's own orbital, counted from the band edge, which avoids the self-interaction that spreads such a carrier. This level moves with that edge, so HSE06's shift is no part of its depth. It isn't known whether the defect can turn positive.", "At a charge of −2, it has 1 B at 1.37 Å and 2 Cu at 1.77 to 1.84 Å, and one B atom has moved 0.8 Å towards it. At a charge of −1 the defect has the trapped hole. 68% of its orbital is on one Cu, with 15% on another Cu and 7% on one O nearby. The first Cu's 4 bonds to O, of 1.97 to 2.37 Å, shorten by between 0.06 and 0.09 Å.", "Formation energy, not settled: 2.94 eV with the Fermi level in mid-gap (4.16 eV or less at the valence-band top and 0.10 eV at the conduction-band bottom), under the conditions of growth that favour the defect most, with a chemical potential, counted from the element at 0 K, of −1.54 eV for O, in equilibrium with elemental Cu and solid CuO from the Materials Project. Under the conditions that favour it least, it costs 0.38 eV more. These energies put the crystal 232 meV per atom above its competing phases of other formulas, so it is taken as level with them, which narrows the chemical potentials' range or fixes them.", "At a charge of −1 the defect can capture an electron from the conduction-band bottom, which frees 1.39 eV. Its luminescence isn't settled, since its levels aren't, so these numbers are only for information. The atoms then move, by 2.4 amu^½ Å in mass-weighted distance, and give 0.68 eV to phonons, so the emission peaks at 0.71 eV. Of that relaxation, 0.33 eV is the correction for the cell's size, mostly for the ions' polarisation beyond it. The motion and its forces are only those within the cell. By the forces that set off that motion, the phonons' mean energy is 83 meV, and so the Huang–Rhys factor is 8.2. That makes the band 0.56 eV wide at half its height in the cold, and 0.58 eV at 300 K. The two states' parabolas cross 0.18 eV up, which is the classical barrier to capture without light. Any error in HSE06's gap passes into these energies.", "At a charge of 0 at least one starting structure didn't settle, or rearranged the whole cell, and is left out.", "These further numbers aren't settled. A state at a charge of 0 isn't counted, since this method can't put a further, loosely held hole on the same footing as the trapped first one. If it is counted, then by r²SCAN's own states, at 0, −1 and −2, without the trapped one, (0/−2) lies 1.38 eV above the valence-band top, and the metastable (0/−1) lies 1.38 eV below the conduction-band bottom."], "on_the_method": {"known_error": "This sort of defect wasn't checked systematically, but donors' levels deeper than 0.1 eV were 0.4 eV from measured ones on average, and anion vacancies' 0.6 eV; formation energies were 0.5 eV off for Schottky and Frenkel pairs, nearly all in halides, and a like calculation of neutral oxygen vacancies was 0.8 eV off."}}, "run_times": {"this_property": ["Our DFT code, r²SCAN single point (8 atoms, 128 k-points): 5 s on 4 vCPUs (AMD EPYC).", "Our DFT code, HSE06 single point with band energies (8 atoms, 245 k-points, bands at 1 k-point): 13 min on 16 vCPUs (AMD EPYC).", "Our DFT code, r²SCAN single point with band energies (8 atoms, 7×7×7 k-mesh, bands at 4 k-points): 8 s on 4 vCPUs (AMD EPYC).", "Our DFT code, r²SCAN DFPT Γ-point phonons, permittivity and Born charges with their ground state (8 atoms, 7×7×7 k-mesh, further k-points of its own for the field's response): 22 s on 16 vCPUs (AMD EPYC).", "pydefect, finite-size charge corrections, 13 runs: 2 to 8 s each on 4 vCPUs, summing to 50 s.", "Its runs, timed or not, include those on the perfect crystal, and any on an element, but not those behind its hull of competing phases."]}}